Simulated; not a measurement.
{"formula": "ScZrCo2", "space_group": "P4/mmm", "property": "magnetic ground state among collinear orders", "method": {"name": "r²SCAN", "program": "dft", "known_error": "On metals of V to Ni other than oxides and halides in our tests, it told rightly whether a magnet has a net moment or is an antiferromagnet in 82 of 96, made strong magnets' net moments 14% too large on average, and gave moments to 13 of 22 that have no magnetic order. Its competing phases and elements may have used any of our builds. Put on one zero, their energies agreed within 0.13 meV per atom in nine of ten, but about one magnetic run in fifty ended in another state."}, "notes": ["The moments are spins alone, and a site's is that within a sphere whose radius is about 0.4 of its atom's shortest bond.", "The polarisation is averaged over about 0.1 eV.", "Moments that are too large can reverse the polarisation's sign, as they do in iron.", "r²SCAN puts the magnetic metals Cr, Fe and Co too low in energy beside many of their compounds, so one that has been made can seem unstable, most of all where that element is among its competing phases.", "In our tests r²SCAN made most magnetic metals' net moments too large, a few by over half. A weak moment can be several times too large, and even a large one may not be real."], "caution": "Some of these results are doubtful; see the notes after them.", "values": {"magnetic_order": "ferromagnetic", "kind_of_order_is_decided_in_this_method": true, "net_moment_μB_per_formula_unit": 1.19, "magnetisation_T": 0.22, "site_moments_μB": {"Sc": -0.3, "Zr": -0.32, "Co": 1.31}, "spin_polarisation_at_fermi_level_percent": 55, "list_of_orders": [{"order": "parallel spins", "energy_meV_per_magnetic_atom": 0}, {"order": "spins opposed in 1/6 of the Co–Co pairs at 3.17 Å and 1/3 at 4.49 Å", "energy_meV_per_magnetic_atom": 58}, {"order": "spins opposed in 1/3 of the Co–Co pairs at 3.17 Å and 2/3 at 4.49 Å", "energy_meV_per_magnetic_atom": 72}, {"order": "spins opposed in 1/3 of the Co–Co pairs at 3.17 Å and half at 4.49 Å", "energy_meV_per_magnetic_atom": 126}, {"order": "spins opposed in all of the Co–Co pairs at 3.17 Å and none at 4.49 Å", "energy_meV_per_magnetic_atom": 235}]}, "structure": {"cell": {"a": 4.492, "c": 3.171}, "sites": [["Sc", "1a", 0, 0, 0], ["Zr", "1c", 0.5, 0.5, 0], ["Co", "2e", 0, 0.5, 0.5]], "relaxed_in": "r²SCAN", "starting_structure": "a calculated one from the Alexandria database"}, "ground_state": {"method": "r²SCAN", "program": "dft", "energy_above_hull_meV_per_atom": 5}, "notes_on_the_results": {"notes": ["By their coarse meshes of k-points, the list's energies can be several meV off.", "The crystal lies 5 meV per atom above another structure of this formula, one from the Materials Project in space group Fm-3m.", "The opposed moments on Sc and Zr are too small to count in the order's name, and over 0.5 μB they would make it ferrimagnetic.", "This is the lowest state found from 12 collinear starts. The list's distances and energies, per Co, are from rougher runs with fewer k-points, on the structure relaxed from parallel spins. With the two compared states relaxed and with the full k-points, the best other state of short period (spins opposed in 1/3 of the pairs at 3.17 Å and 2/3 at 4.49 Å) lies 72 meV per Co higher. An order that turns over less often, as with two layers up and two down, or unevenly, as with one spin in four, lies closer to parallel spins, at +58 meV per Co in the rougher runs, but isn't counted as the best other state. At least one more order whose period is longer than the shortest in its direction lies closer too, and isn't counted either. The list leaves out further states, from +82 up."]}}